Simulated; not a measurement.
{"formula": "NbV4W5", "space_group": "P4/mmm", "property": "orbital make-up of the electronic states", "method": {"name": "r²SCAN, with Löwdin's projections of the states", "program": "our DFT code", "known_error": "In our tests on 61 crystals, our DFT code and VASP agreed within 0.05 eV on a centre and 1 point on a share nine times in ten, but another choice of orbitals often changes a share by 10 to 60% of itself, and typically moves a centre by 0.1 eV, or by 0.3 for an early metal's d and 0.7 for a metal's p."}, "notes": ["Our DFT code projects the states on free atoms' orbitals, made orthogonal by Löwdin's method, and our own script averages over energy, so counts and shares are approximate.", "A shell's centre is the mean energy of the middle 80% of its filled states, over all its element's atoms, and its marks are the means around their 10% and 90% points. Its count includes its share of the bonds, so a formally empty shell has one too.", "Energies are from the Fermi level, and states are counted down to −17 eV. A shell may have gaps between its marks, so its centre is a mean and needn't be a level. Weight in a distant band can pull a mark far out, and the centre too.", "Densities of states are of both spins, and are converged to about 5%, except beside narrow peaks and in dips. Those at the Fermi level are averaged over about 0.1 eV, so beside a steep edge they take in its tail.", "The rest of the states lies in shells that aren't named, such as most elements' outer s, or in no orbital, as between the atoms. Most metals' empty p shells aren't projected on, so their neighbours' counts and shares take in part of that weight.", "These states are calculated without spin–orbit coupling, which would split W 5d."], "structure": {"cell": {"a": 3.102, "c": 15.493}, "sites": [["Nb", "1a", 0, 0, 0], ["V", "2g", 0, 0, 0.2052], ["V", "2g", 0, 0, 0.402], ["W", "1d", 0.5, 0.5, 0.5], ["W", "2h", 0.5, 0.5, 0.1083], ["W", "2h", 0.5, 0.5, 0.3043]], "relaxed_in": "r²SCAN", "starting_structure": "a calculated one from the Alexandria database"}, "values": {"filled_shells": {"Nb 4d": {"electrons_per_atom": 4.3, "centre_eV": -2.28, "lower_mark_eV": -4.4, "upper_mark_eV": -0.5}, "V 3d": {"electrons_per_atom": 3.9, "centre_eV": -1.59, "lower_mark_eV": -3.7, "upper_mark_eV": -0.3}, "W 5d": {"electrons_per_atom": 5.0, "centre_eV": -2.15, "lower_mark_eV": -4.0, "upper_mark_eV": -0.5}}, "states_at_the_fermi_level_per_eV_per_atom": 0.78, "mean_states_per_eV_per_atom_in_ranges_from_the_fermi_level": {"−1.5 to 0 eV": 1.37, "−0.3 to 0 eV": 1.04, "0 to 0.3 eV": 0.57, "0 to 1.5 eV": 0.48}, "shares_at_the_fermi_level_percent": {"V 3d": 40, "W 5d": 38, "Nb 4d": 6, "the rest": 16}, "states_at_the_fermi_level_per_eV_per_atom_of_its_element": {"Nb 4d": 0.47, "V 3d": 0.79, "W 5d": 0.59}}, "ground_state": {"method": "r²SCAN", "program": "our DFT code", "energy_above_hull_meV_per_atom": 43, "magnetic_order": "none"}, "notes_on_the_results": {"notes": ["Within 1.5 eV of the Fermi level the density of states, per eV and atom and averaged over about 0.1 eV, is highest (1.69) at −0.65 eV. It stays above half of that from −2.43 to −0.03 eV, which reaches beyond those 1.5 eV. Within 1.5 eV of the Fermi level it is lowest (0.34) at +0.70 eV."]}, "run_times": {"this_property": ["Our DFT code, r²SCAN single point with density of states (10 atoms, 363 k-points, 2,205-point k-mesh for the density of states): 17 s on 16 vCPUs (AMD EPYC)."]}}